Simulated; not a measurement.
{"formula": "MgGaAlS4", "space_group": "I-4", "property": "band gap under pressure", "method": {"name": "r²SCAN, from cells of slightly less and more volume with the shape and atoms relaxed, at 0 K", "program": "dft", "known_error": "In our tests of r²SCAN on nine mostly stiff crystals without moments, the gap's dE/d ln V was on average 1.0 eV from the measured one and its dE/dP 7 meV per GPa, though a soft crystal's error per GPa can be many times that."}, "notes": ["The remaining notes are on the crystal's structure and ground state.", "The gap in r²SCAN is typically 20 to 30% too narrow, by our tests."], "values": {"gap_slope_with_pressure_meV_per_GPa": 117, "gap_slope_with_log_volume_eV": -5.2, "least_direct_gap_slope_with_log_volume_eV": -4.42, "hydrostatic_bulk_modulus_GPa": 44.5}, "structure": {"cell": {"a": 5.52, "c": 10.179}, "sites": [["Mg", "2a", 0, 0, 0], ["Ga", "2b", 0, 0, 0.5], ["Al", "2c", 0, 0.5, 0.25], ["S", "8g", 0.2314, 0.242, 0.3676]], "relaxed_in": "r²SCAN", "starting_structure": "a calculated one, made by putting other elements into a structure from the Materials Project or the Crystallography Open Database and relaxing it with the learned potential PET-OMat"}, "ground_state": {"method": "r²SCAN", "program": "dft", "energy_above_hull_meV_per_atom": 8, "band_gap_eV": 3.65, "magnetic_order": "none"}, "notes_on_the_results": {"notes": ["With 2% less and more volume (steps of 0.02 in ln V), and the shape and atoms relaxed, the pressure changes by +0.92 and −0.86 GPa, which is a bulk modulus of 44.5 GPa. Each 1% of volume changes a by 0.37% and c by 0.26%.", "The r²SCAN gap changes by +103 meV when squeezed and by −105 meV when stretched, so dE/d ln V is −5.20 eV and dE/dP is 116.7 meV per GPa.", "The least direct gap changes by +88 meV when squeezed and by −88 meV when stretched, so its dE/d ln V is −4.42 eV and its dE/dP is 99.1 meV per GPa."]}, "run_times": {"this_property": ["r²SCAN relaxation in a fixed cell, 5 runs (7 atoms, 245 k-points): from 6 s (1 step) to 19 s (2 steps) on 16 vCPUs, summing to 53 s.", "r²SCAN single point with band energies, 3 runs (7 atoms, bands at 25 k-points): from 6 s (75 k-points) to 14 s (4×4×4 k-mesh) on 4 vCPUs (AMD EPYC), summing to 26 s.", "Together these used 16 vCPU-minutes."]}}